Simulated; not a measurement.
{"formula": "FeCo6", "space_group": "R-3", "property": "plasma frequency and Fermi velocity", "method": {"name": "r²SCAN", "program": "The DFT code and BoltzTraP2 26.3.1", "known_error": "In our tests on 28 metals, its plasma frequencies missed the measured ones by 13% in the median and were mostly too high, most of all in the magnets Fe and FeSn, at 1.7 and 2.6 times the measured."}, "notes": ["BoltzTraP2 interpolated the bands from 1246 irreducible k-points. The sums over the Fermi surface are at 300 K, without spin–orbit coupling. The plasma frequency is Drude's, unscreened. All electrons are taken to have one mean free path λ, which isn't calculated. Correlations that make electrons heavier are left out.", "These are the figures of the magnetic order that is given, and can change much with that order.", "The remaining notes are on the crystal's structure and ground state.", "r²SCAN puts the magnetic metals Cr, Fe and Co too low in energy beside many of their compounds, so one that has been made can seem unstable, most of all where that element is among its competing phases.", "r²SCAN can give a metal moments that are too large, or that the real one lacks, and can choose the wrong order."], "values": {"plasma_frequency_eV": 7.51, "rms_fermi_velocity_1e5_m_per_s": 5.32, "resistivity_times_mean_free_path_1e-16_ohm_m2": 6.08, "lowest_plasma_frequency_eV": 7.28, "highest_plasma_frequency_eV": 7.95, "resistivity_times_mean_free_path_along_best_axis_1e-16_ohm_m2": 5.19, "resistivity_times_mean_free_path_along_worst_axis_1e-16_ohm_m2": 6.65, "spin_polarisation_of_current_percent": 52}, "structure": {"cell": {"a": 10.512, "c": 2.435}, "sites": [["Fe", "3a", 0, 0, 0], ["Co", "18f", 0.0485, 0.2385, 0.6686]], "relaxed_in": "r²SCAN", "starting_structure": "a calculated one from the Alexandria database"}, "ground_state": {"method": "r²SCAN", "program": "dft", "energy_above_hull_meV_per_atom": 17, "magnetic_order": "ferromagnetic"}, "notes_on_the_results": {"notes": ["The plasma frequency is 7.28 eV in the ab plane and 7.95 along c, with a root mean square of 7.51.", "The resistivity times λ is 6.65 × 10⁻¹⁶ Ω m² in the ab plane and 5.19 along c, with a harmonic mean of 6.08.", "The mean plasma frequency is 6.54 eV for the majority spin and 3.69 eV for the minority spin, which add in squares. In these sums the two spins have 0.13 and 0.72 states per eV and atom, with root-mean-square velocities of 11.8 and 2.84 × 10⁵ m/s. With one relaxation time, the current's spin polarisation is 52%, in favour of the majority spin."]}, "run_times": {"this_property": ["r²SCAN single point with band energies, 7 runs (7 atoms, 1,280 k-points, spin-polarised): from 15 s (bands at 222 k-points) to 26 s (bands at 478 k-points) on 16 vCPUs (AMD EPYC), summing to 2.4 min.", "BoltzTraP2, band interpolation and Boltzmann transport, 3 runs (7 atoms): from 32 s (16 bands, 478 irreducible k-points) to 35 s (16 bands, 222 irreducible k-points) on 4 vCPUs (AMD EPYC), summing to 1.7 min.", "Together these used 46 vCPU-minutes."]}}